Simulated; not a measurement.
{"formula": "Ag2Cu2F7", "space_group": "Fd-3m", "property": "relaxed structure and formation energy", "method": {"name": "r²SCAN", "program": "dft", "known_error": "On oxides and halides in our tests, it missed measured formation enthalpies by 0.07 eV per atom and volumes by 1% on average. Its competing phases and elements may have used one too. Put on one zero, their energies agreed within 0.13 meV per atom in nine of ten, but about one magnetic run in fifty ended in another state."}, "notes": ["A learned potential took the relaxation's first steps, and DFT finished it. No distortion of lower symmetry was looked for, except any that an order of spins or orbitals brings, so the crystal may be unstable against one.", "The hull is built from a list of measured and predicted phases of these elements, in the same method. Most of those were relaxed by a learned potential and then loosely by DFT, which in a few left the potential's cell as it was.", "In our tests the cohesive energies of 22 transition metals missed by 0.4 eV per atom on average, and a compound carries its elements' errors in proportion.", "The states at the Fermi level are averaged over about 0.1 eV.", "A label such as F1 counts that element's sites, in the structure's order.", "The formation energy is relative to fcc Ag, fcc Cu and F₂ molecules.", "Our list of phases has no other structure of this formula, so none was compared.", "Without a U, r²SCAN can turn an insulating oxide or halide with moments into a metal.", "r²SCAN can give a metal moments that are too large, or that the real one lacks, and can choose the wrong order."], "structure": {"origin_choice": 2, "cell": {"a": 10.357}, "sites": [["Ag", "16c", 0, 0, 0], ["Cu", "16d", 0.5, 0.5, 0.5], ["F", "8a", 0.125, 0.125, 0.125], ["F", "48f", 0.4317, 0.125, 0.125]], "relaxed_in": "r²SCAN", "before_relaxation": {"source": "a calculated one from the Alexandria database", "space_group": "Fd-3m", "origin_choice": 2, "cell": {"a": 10.521}, "sites": [["Ag", "16c", 0, 0, 0], ["Cu", "16d", 0.5, 0.5, 0.5], ["F", "8a", 0.125, 0.125, 0.125], ["F", "48f", 0.429, 0.125, 0.125]]}}, "values": {"formation_energy_eV_per_atom": -1.589, "energy_above_hull_meV_per_atom": 0, "cohesive_energy_eV_per_atom": 3.38, "band_gap_eV": 0.0, "states_at_fermi_level_per_eV_per_atom": 0.63, "unenhanced_sommerfeld_coefficient_mJ_per_K2_per_mol_of_atoms": 1.48, "density_g_per_cm3": 5.69, "volume_Å3_per_atom": 12.62, "magnetic_order": "ferromagnetic", "kind_of_order_is_decided_in_this_method": true, "net_moment_μB_per_formula_unit": 3.0, "dimensions_of_bonding": 3, "is_polar": false, "nearest_neighbours_Å": {"Cu–F": 1.96, "Ag–F": 2.24}, "neighbours": {"Ag": "8 F (2 at 2.24 and 6 at 2.63 Å, the nearest two 180° apart)", "Cu": "6 F at 1.96 Å [CuF₆ octahedron]", "F1": "4 Ag at 2.24 Å", "F2": "2 Cu at 1.96 Å (138° apart) and 2 Ag at 2.63 Å"}, "shortest_distances_of_other_pairs_Å": {"Ag–Ag": 3.66, "Ag–Cu": 3.66, "Cu–Cu": 3.66}, "lowest_mixture_of_other_formulas": [{"formula": "Ag3CuF6", "space_group": "P2_1/c", "share_of_atoms": 0.455, "formation_energy_eV_per_atom": -1.444, "structure_is_from": "OQMD"}, {"formula": "CuF2", "space_group": "P2_1/c", "share_of_atoms": 0.364, "formation_energy_eV_per_atom": -1.833, "structure_is_from": "the Materials Project"}, {"formula": "Ag3CuF8", "space_group": "R-3m", "share_of_atoms": 0.182, "formation_energy_eV_per_atom": -1.467, "structure_is_by_analogy": true}], "energy_above_that_mixture_meV_per_atom": 0}, "notes_on_the_results": {"notes": ["Through its 8 F, Ag shares edges with 6 Ag and 6 Cu. Through its 6 F, Cu shares edges with 6 Ag, and corners with 6 Cu (Cu–F–Cu 138°).", "The relaxed crystal is itself among the listed phases, one from Alexandria."]}, "run_times": {"relaxation_and_ground_state": ["The learned potential PET-MAD, first guess at the structure, which DFT may not use (22 atoms): 12 s on 4 vCPUs (AMD EPYC).", "r²SCAN single point, 14 runs (22 atoms, 4×4×4 k-mesh): from 9 s (light settings) to 36 s (spin-polarised, light settings) on 4 vCPUs (AMD EPYC), summing to 5.9 min.", "r²SCAN single point, 9 runs (spin-polarised): from 10 s (22 atoms, 4×4×4 k-mesh, light settings) to 1.9 min (44 atoms, 216 k-points) on 16 vCPUs (AMD EPYC), summing to 4.0 min.", "r²SCAN relaxation, 2 runs (spin-polarised, 5 steps): 10 s (22 atoms, 5×5×5 k-mesh) and 60 s (44 atoms, 72 k-points) on 16 vCPUs (AMD EPYC).", "r²SCAN single point with band energies, 2 runs (22 atoms, 432 k-points, spin-polarised): 13 s (bands at 2 k-points) and 26 s (bands at 47 k-points) on 16 vCPUs (AMD EPYC).", "Together these used 1.9 vCPU-hours."]}}